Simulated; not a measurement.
{"step": "Ni(CH2CHCH2)(Cp)* → Ni(CH2CHCH2)* + (Cp)*", "covered_by": "Ni*, 9 in the cell, or 7.8 a nm²", "abbreviations": {"Cp": "cyclopentadienyl, C5H5"}, "face": "NiSi(111)", "about": "Part of a network of reactions for the thermal atomic layer deposition of NiSi on itself. The slab was cut from the crystal at rev-vdW-DF2's lattice (a = 5.156, b = 3.364, c = 5.600 Å), and is 8.2 Å thick, with its lowest 57% of atoms held and Ni and Si outermost. In rev-vdW-DF2 it had the lowest surface energy, by only 1 to 3%, of 39 endings of 9 low-index faces that aren't polar, each in its smallest cell, at chemical potentials midway between those of the film's equilibria with its two neighbouring solids. In rev-vdW-DF2's tests of this slab with Cl, CO and an adatom, a finer k-mesh than the energies' moved an energy of adsorption by up to 0.01 eV (0.8%), a wider cell (where the site was the same) by 0.009 eV (0.7%), and more held layers by 0.03 eV (2.3%), where the percentages are of those energies' mean size.", "method": "Plane-wave PAW DFT in our DFT code. rev-vdW-DF2 made the structures and vibrations, from starts that learned potentials proposed, and r²SCAN+rVV10, optB88-vdW and RPBE are single points on those structures. optB88-vdW is close kin to rev-vdW-DF2, so their agreement shows little. RPBE has no dispersion, so it binds large fragments too weakly, to the slab and to each other. A star marks what is adsorbed. Energies are electronic, with no zero-point energy unless they say so. PET-MAD ran with D3 dispersion. The slab is Ni42Si48, with its lowest 51 atoms held, in a cell of 1.16 nm² by 25 Å, with a dipole correction. Its k-mesh is 2×2 shifted for structures and 3×3 shifted for energies, which are extrapolated from a Gaussian smearing of 0.2 eV. Each energy had a search for lower electronic states. rev-vdW-DF2's also tested for a magnet, and the other methods have spin only where it found one. But r²SCAN+rVV10, which favours magnets, was tried with spin on this layer in any case. In a bond or a structure the slab's atoms are marked (s) and the layer's (l), and z is from the slab's highest atom under the layer alone. Atoms count as bonded within 1.22 times the sum of their covalent radii plus 0.1 Å, and hollows of different stacking aren't told apart. Wavenumbers are with the slab held still, so by the reduced mass the stretch of a bond to one of its atoms is too low, by up to about half where that atom is much the lighter. The layer is held still too, so the stretch of a heavy atom's bond to one of its light atoms can be several times too low. The layer serves as the surface. Its atoms stay near their places in the lowest arrangement found in which all touch the slab, and none of the slab's moves by over about 1.8 Å. Each energy is taken against that layer alone. Whatever the equation names is added to the whole layer. Whether such a layer would form, or last at a process's temperature, isn't tested here. Each reactant and product is at its lowest found, in a cell of its own with the whole layer.", "the_layer_alone_in_rev-vdW-DF2": {"copies_by_their_bonds": {"Ni to 1 Ni and 3 Si": 6, "Ni to 2 Ni and 3 Si": 3}, "contacts_of_bonding_length_between_copies": {"Ni–Ni": 9}}, "search": "The learned potential PET-MAD began 32 scans, and refined the lowest. DFT tried 3 of its lowest paths, and a lower one may exist. Moves between sites are taken to be faster than the step.", "known_errors": ["Against 15 barriers of small molecules on Ru, Rh, Ir and NiAl, derived from measurements (three are those of functionals that match molecular beams, one of them RPBE), the mean absolute error was 0.41 eV (46% of the mean size) in rev-vdW-DF2, 0.50 (55%) in r²SCAN+rVV10, 0.35 (39%) in optB88-vdW and 0.16 (18%) in RPBE. On average rev-vdW-DF2 put the 7 from the gas 0.56 eV (77%) too low, the 5 splittings on the surface 0.29 eV (31%) too low and the 3 recombinations 0.28 eV (22%) too high. In rev-vdW-DF2, 29 differences between them of over 0.2 eV (0.87 on average) were 58% off, and 86% had the right sign. So rev-vdW-DF2 missed our pass mark (0.2 eV and 25%, with differences under 50% off and 85% right in sign). RPBE met it. Trends between faces are barely tested. No measured case had a halogen, a precursor or a large ligand, or was on Mo or a silicide.", "In all 26 whole reactions that were checked against tabulated enthalpies (of metal halides, carbonyls and RuO₄), all four methods put the way from the gaseous precursor to the film too far uphill, by a mean 1.6 to 1.9 eV a molecule (47% to 57% of the mean size). Their spread doesn't show this error, and how it's shared among the steps is unknown.", "That check is of clean faces. Among spectators only two values were checked, water's binding among O on Ru and CO's barrier to burning among O on Rh (with 0.44 of a layer, against the measured 0.5), and the mean absolute error was 0.18 eV (20% of the mean size) in rev-vdW-DF2, 0.33 (37%) in r²SCAN+rVV10, 0.18 (21%) in optB88-vdW and 0.27 (30%) in RPBE. These are too few for a pass.", "A lower arrangement may exist. A fragment that is no step's reactant has seldom had such a start.", "Of 161 random states and tops on covered faces, a search twice as long from another seed found one lower by over 0.1 eV for 29 (18%), by 1.12 eV at most, and only a higher one for 25. It found one for 1 of the 2 that had none.", "In 14 random cases with no spin in the narrower cells, VASP's r²SCAN+rVV10 gave the saddles' heights over their two ends within 0.008 eV of this program's on average (1.0% of their mean size), and 0.04 eV at worst."], "outcome": "On the lowest proposed path DFT couldn't converge this step's saddle, so the barrier is only an estimate, which may be too high or too low. The top is no stationary point: DFT relaxed it with its reacting coordinates held where PET-MAD's path was highest, and with springs on any other bond within the adsorbate that was about to part. ", "top_above_the_reactants_eV": {"clean": {"rev-vdW-DF2": 0.38, "r²SCAN+rVV10": 0.4, "optB88-vdW": 0.41, "RPBE": 0.43}}, "top_above_the_free_molecule_eV": {"clean": {"rev-vdW-DF2": -1.54, "r²SCAN+rVV10": -1.75, "optB88-vdW": -1.63, "RPBE": -0.14}}, "in_rev-vdW-DF2": {"apart": {"Ni(CH2CHCH2)(Cp)*": "Ni to 3 Ni and 2 Si; C to 1 Ni (×5); C to 2 Ni"}, "at_the_top": {"bonds_to_the_slab_Å": {"Ni1–Si(s)": [2.26, 2.56], "Ni1–Ni(s)": [2.47], "Ni1–Ni(l)": [2.61, 2.71], "C2–Ni(l)": [2.09], "C5–Ni(l)": [2.04], "C7–Ni(l)": [2.12, 2.16], "C10–Ni(l)": [2.07, 2.34], "C12–Ni(l)": [2.14], "C16–Ni(l)": [2.35], "C18–Ni(l)": [2.14, 2.32]}, "own_bonds_Å": {"Ni1–C2": 2.22, "C2–C5": 1.45, "C5–C7": 1.45, "C10–C12": 1.46, "Ni1–C14": 2.29, "C12–C14": 1.45, "C14–C16": 1.43, "C10–C18": 1.48, "C16–C18": 1.45}, "bader_charge_e": -0.78, "bader_charges_e": {"Ni1": 0.13, "C2": -0.23, "C5": -0.1, "C7": -0.21, "C10": -0.16, "C12": -0.12, "C14": -0.12, "C16": -0.15, "C18": -0.16}, "work_function_eV": {"the_layer_alone": 4.85, "with_it": 3.98}, "wavenumbers_cm-1": "39i 76 81 101 108 116 143 169 185 203 264 324 330 365 405 440 550 568 582 606 701 722 730 752 776 827 835 848 892 911 923 947 958 994 994 1024 1039 1160 1174 1221 1246 1272 1323 1331 1352 1374 1394 2770 2898 2978 3030 3034 3046 3051 3056 3079 3092"}}, "notes": ["Ni(CH2CHCH2)(Cp)* is bound differently on the clean face (Ni to 1 Si; C to 1 Si), so the two faces' values are of unlike states.", "On the clean face, the reactants are still whole on both sides of the saddle, so it only changes how they're bound.", "The two faces' tops are bound in unlike ways, so their difference includes a change of path."], "doubts": ["Some of these results are doubtful; see the notes after them."], "notes_on_the_results": {"doubts": ["In rev-vdW-DF2 2 of 7 starts of Ni(CH2CHCH2)(Cp)* didn't stay as they were. The lowest of those became Ni(Cp)* + CH2CHCH2*, 0.56 eV below the given state, which may be short-lived.", "Another path has a saddle in rev-vdW-DF2, at +0.80 eV from this top."]}, "run_times": ["a search for a fragment's layers with the learned potential PET-MAD (117 atoms): 2,787 s on 16 vCPUs (AMD EPYC).", "anneals by molecular dynamics, and relaxations with a learned potential, and not DFT (99 atoms): 106 s on one shared H100.", "relaxations with a learned potential, and not DFT (99 atoms): 1 s on one shared H100.", "rev-vdW-DF2 relaxation of a slab in our DFT code, 5 runs (99 atoms): 80 to 168 s each on 16 vCPUs (AMD EPYC, Intel Xeon).", "rev-vdW-DF2 single point on a slab in our DFT code, with a search for lower electronic states, 3 runs (99 to 118 atoms): 52 to 500 s each on 16 vCPUs (AMD EPYC, Intel Xeon).", "a search for a fragment's poses with the learned potential PET-MAD (118 atoms): 1,524 s on 16 vCPUs (Intel Xeon).", "a search for a step's saddles with the learned potential PET-MAD (118 atoms): 2,261 s on 16 vCPUs (Intel Xeon).", "rev-vdW-DF2 search for a saddle and its ends in our DFT code, with the learned potential PET-MAD choosing the steps (118 atoms): 2,442 s on 16 vCPUs (Intel Xeon).", "r²SCAN+rVV10 single point on a slab in our DFT code, with a search for lower electronic states, 3 runs (99 to 118 atoms): 136 to 349 s each on 16 vCPUs (AMD EPYC, Intel Xeon).", "optB88-vdW single point on a slab in our DFT code, with a search for lower electronic states, 2 runs (99 to 118 atoms): 61 to 95 s each on 16 vCPUs (AMD EPYC, Intel Xeon).", "RPBE single point on a slab in our DFT code, with a search for lower electronic states, 2 runs (99 to 118 atoms): 63 to 71 s each on 16 vCPUs (AMD EPYC, Intel Xeon).", "r²SCAN+rVV10 single point on a slab in our DFT code, with a search for lower electronic states (118 atoms): 448 s on 32 vCPUs (AMD EPYC).", "rev-vdW-DF2 force constants of an adsorbate by finite differences in our DFT code, 4 runs (118 atoms): 519 to 820 s each on 16 vCPUs (AMD EPYC, Intel Xeon)."]}